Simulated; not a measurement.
{"formula": "AlP", "space_group": "F-43m", "property": "the elastic constants, and the bulk, shear and Young's moduli", "method": {"name": "small strains, starting from the crystal as relaxed in LAK", "program": "VASP 6.6.1", "run_in": "LAK", "as_run": ["VASP strained the relaxed crystal, in LAK."], "in_general": "The cell is strained slightly along each independent direction, its atoms are relaxed, and the elastic constants are read from the stresses, in the ground state's own method and magnetic order. The moduli are Hill's means for a dense polycrystal at 0 K. They say how a perfect crystal gives at first, and nothing of when it yields or breaks. Our DFT code, VASP or ABINIT gives the forces and stresses, and our own scripts fit the constants to them. Outside our DFT code they also relax the atoms, and they correct VASP's stress for its cutoff."}, "notes": ["VASP strained the relaxed crystal, in LAK."], "structure": {"cell": {"a": 5.499}, "sites": [["Al", "4a", 0, 0, 0], ["P", "4c", 0.25, 0.25, 0.25]], "relaxed_in": "LAK", "starting_structure": "a measured one from the Crystallography Open Database"}, "values": {"bulk_modulus_in_GPa": 90, "shear_modulus_in_GPa": 57, "Young's_modulus_in_GPa": 140}, "notes_on_the_results": {"notes": ["Elastic constants in GPa (atoms relaxed under strains of about 1%): C₁₁ = 143, C₁₂ = 64.2, C₄₄ = 72.3.", "A polycrystal, by Hill's mean: bulk modulus 90.3 GPa, shear modulus 56.6 GPa, Young's modulus 140 GPa, Poisson's ratio 0.24."]}, "run_times": {"this_calculation": ["The learned potential PET-OMat, finite-difference Hessian to precondition DFT's relaxation, 2 runs (2 atoms): 7 to 9 s each on 4 vCPUs.", "VASP, LAK relaxation in a fixed cell for the elastic constants, 2 runs (2 atoms, 432 k-points, 3 steps): 58 to 64 s each on 4 vCPUs (Intel Xeon).", "Together these used 9.2 vCPU-minutes."]}}